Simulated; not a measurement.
{"formula": "RbAc5Se8", "space_group": "I-4", "property": "electric field gradients and quadrupole couplings", "method": {"name": "r²SCAN+rVV10", "program": "dft", "known_error": "In our tests on 74 crystals, 83 quadrupole couplings of various elements lay typically 10% from the measured ones, and within 25% four times in five, though small ones can be far off."}, "notes": ["The gradients are for atoms at rest. Vzz is the tensor's principal value of largest size. A coupling is the size of eQVzz/h, for the isotope's tabulated quadrupole moment Q (Stone, IAEA, INDC(NDS)-0833, 2021). A site's number counts its element's sites in the structure's order.", "We haven't compared a gradient at Ac1 and Ac2 with measurement, so the known error doesn't cover it.", "The values leave out spin–orbit coupling.", "The remaining notes are on the crystal's structure and ground state.", "The gap in r²SCAN+rVV10 is typically 20 to 30% too narrow, by our tests.", "With spin–orbit coupling a gap in r²SCAN+rVV10 is usually too narrow, so it needn't be nearer the real one than the gap without."], "caution": "Some of these results are doubtful; see the notes after them.", "structure": {"cell": {"a": 9.452, "c": 9.362}, "sites": [["Rb", "2a", 0, 0, 0], ["Ac", "2c", 0, 0.5, 0.25], ["Ac", "8g", 0.1314, 0.2524, 0.6289], ["Se", "8g", 0.075, 0.1801, 0.3097], ["Se", "8g", 0.0792, 0.3355, 0.9498]], "relaxed_in": "r²SCAN+rVV10", "starting_structure": "a calculated one from the Alexandria database"}, "values": {"sites": {"Rb": {"Vzz_1e21_V_per_m2": 1.61, "asymmetry": 0.0, "Vzz_axis": "along c", "isotope": "87Rb", "quadrupole_coupling_size_MHz": 5.2, "highest_NQR_line_MHz": 2.6}, "Ac1": {"Vzz_1e21_V_per_m2": 3.66, "asymmetry": 0.0}, "Ac2": {"Vzz_1e21_V_per_m2": 13.2, "asymmetry": 0.58}, "Se1": {"Vzz_1e21_V_per_m2": -5.26, "asymmetry": 0.23}, "Se2": {"Vzz_1e21_V_per_m2": 4.46, "asymmetry": 0.93}}}, "ground_state": {"method": "r²SCAN+rVV10", "program": "dft", "energy_above_hull_meV_per_atom": 0, "magnetic_order": "none"}, "notes_on_the_results": {"notes": ["Where the asymmetry is near 1, Vzz's sign and axis say little."]}, "run_times": {"this_property": ["r²SCAN+rVV10 single point with electric field gradients (14 atoms, 96 k-points): 71 s on 4 vCPUs (Intel Xeon)."]}}